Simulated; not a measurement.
{"formula": "Y2CuB2", "space_group": "Cmmm", "property": "optical response and colour of a metal", "method": {"name": "r²SCAN", "program": "dft", "known_error": "In our tests on 21 metals, its reflectance near 633 nm missed the measured one by 4 percentage points in the median, but by 19 to 28 in copper, TiN and AuAl₂, and in an earlier test by 38 in VN."}, "notes": ["The spectrum is that of independent particles, without local fields or spin–orbit coupling. The free electrons' damping isn't calculated, but taken as 0.1 eV. The transitions between bands are smeared by 0.1 eV, and their lifetimes, which would smooth peaks and dips, are left out.", "A reflectance is a flat surface's at normal incidence, and the colour is that of its mirror reflection in daylight. They and ε are means over polarisations. The film is free-standing and has that mean ε, and the sunlight is AM1.5G. The sphere is far smaller than the wavelength, and a value for a range is a mean over photon energy. The dip is the lowest clear local minimum from 390 to 750 nm, and its place is only rough.", "r²SCAN puts the filled d bands of Cu too high, so any transitions from them begin too low, in a true metal by some tenths of an eV. These are the figures of the magnetic order that is given, and can change much with that order. The plasma energy and colour can be far off if the moments are false.", "The lowest plasmon is taken as the first energy at which ε₁ rises through zero with an ε₂ under 2, or under 5 if that zero is sharp. The strongest peak of energy loss can lie far higher. Over 8 eV ε₁ often grazes zero, so the plasmon can be many eV wide, and another zero could have counted. Its energy hasn't been tested against measurement."], "caution": "The crystal's structure or ground state is in some doubt; see the notes after the results.", "structure": {"cell": {"a": 3.193, "b": 13.922, "c": 3.612}, "sites": [["Y", "4i", 0, 0.1312, 0], ["Cu", "2c", 0.5, 0, 0.5], ["B", "4j", 0, 0.2711, 0.5]], "relaxed_in": "r²SCAN", "starting_structure": "a calculated one from the Open Quantum Materials Database"}, "values": {"unscreened_plasma_energy_of_free_electrons_eV": 5.04, "least_unscreened_plasma_energy_over_polarisations_eV": 4.05, "polarisation_of_plasmon_and_onset": "along a", "lowest_plasmon_eV": 15.11, "interband_onset_eV": null, "reflectance_percent": {"450 nm": 41, "550 nm": 35, "633 nm": 35, "650 nm": 36}, "permittivity_at_633_nm": {"ε1": 1.4, "ε2": 7.3}, "dip_in_reflectance": {"wavelength_nm": 580, "reflectance_percent": 33}, "interband_ε2": {"0.5 eV": 49, "0.75 eV": 18, "1 eV": 15, "1.25 eV": 12, "1.5 eV": 8.3, "2 eV": 7.1, "3 eV": 10, "5 eV": 6.6}, "colour_CIELAB": {"L*": 66, "a*": -1, "b*": -6, "C*": 6}, "sunlight_absorbed_by_an_opaque_piece_percent": 46, "daylight_through_a_10_nm_film_percent": 44, "width_of_hyperbolic_range_eV": 0.0, "absorption_of_a_small_sphere_in_water_um2_per_um3": {"400 to 700 nm": 19, "700 to 1350 nm": 11}, "mean_interband_ε2_from_800_to_2500_nm": 17}, "ground_state": {"method": "r²SCAN", "program": "dft", "energy_above_hull_meV_per_atom": 87, "magnetic_order": "ferromagnetic", "kind_of_order_is_decided_in_this_method": false}, "notes_on_the_results": {"notes": ["The free electrons' plasma energy is 5.04 eV (6.2 along a, 4.7 along b and 4.0 along c). The plasmon is given for light polarised along a, where the crystal conducts best. That polarisation's ε₁ first rises through zero at 2.07 eV, but with an ε₂ of 8.5 that is too damped to count as a plasmon. The lowest zero that is sharp, or has little loss, is the plasmon at 15.11 eV.", "Up to 8 eV, the mean ε₂ of the transitions between bands has a local peak of 11 at 2.6 eV. For light polarised along a, the ε₂ of the transitions between bands is already over 1 at 0.3 eV, the lowest energy that is looked at, so no onset is given. A clear window, in which it stays under 1 just above the plasmon, is looked for only where the plasmon lies under 5 eV.", "At 633 nm, by axis, ε is −1.7 + 8.2i along a, 2.6 + 7.7i along b and 3.2 + 6.1i along c. Depending on the polarisation, it reflects 44% along a, 33% along b and 27% along c, a contrast of 16 points by the unrounded values.", "Between 0.5 and 5 eV, a small sphere of it in water absorbs with its most prominent peak at 1.73 eV, where its cross-section for each volume is 22 μm² per μm³ and ε is −0.62 + 6.5i for the polarisation that absorbs most. By 5 eV that cross-section has risen further, to 68. The sphere's plasmon needs ε₁ near −3.5 and a small ε₂.", "From 3.21 eV to 6.07 eV, ε₁ is negative for one polarisation and positive for another, and that is the widest of several such stretches. But to count as hyperbolic it has to be larger in size than ε₂ in both, and no such range is 0.05 eV wide. Within that stretch it comes nearest at 3.82 eV, where ε is −2.4 + 9.5i along a, 1.5 + 9.4i along b and 2.7 + 10i along c.", "The remaining notes are on the crystal's structure and ground state.", "The magnetic order is undecided, since the lowest states are too close to rank with confidence. DFT often gives a metal weak moments that the real one lacks, so this one's may not be real."]}, "run_times": {"this_property": ["r²SCAN single point with independent-particle optics (5 atoms, 1,188 k-points, 594-point k-mesh for the optics, 60 bands, k·p interpolation between the k-points, spin-polarised): 70 s on 4 vCPUs (AMD EPYC)."]}}